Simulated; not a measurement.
{"material": "amorphous Sn₄₂Zn₂₇Al₂₅Ga₆ oxide", "family": "amorphous oxide semiconductors", "design": {"base": "Sn", "second": "Zn", "second_percent": 27, "third": "Ga", "third_percent": 6, "fourth": "Al", "fourth_percent": 25}, "nominal_atomic_percent": {"Al": 9.71, "Ga": 2.33, "O": 61.17, "Sn": 16.31, "Zn": 10.49}, "method": "One cell of this glass, which learned potentials quenched from the melt and DFT then relaxed. One cell's values scatter about the glass's. Springs kept the hot anions from pairing. So fast a quench leaves more disorder than a real glass has, and the composition may really crystallise or unmix. VASP then calculated the cells in r²SCAN+rVV10 at one k-point, without spin. A cell counts as relaxed if no force is over 0.15 eV/Å. A learned potential proposes how the ions follow a strain or a field, and directions in which it slides are pinned. That can leave one cell's modulus a fifth too high. The moduli are Voigt's averages, an upper bound. Neighbours are counted within 1.32 times the cation's usual distance to its three nearest anions, and their means are over the cations. The mean bond length averages each kind of bond's median. The formation energy is from the elements' crystals and molecules, whose runs had their own cutoff and k-meshes, with no correction. The electrons' responses are plain r²SCAN's. ε∞ is from our DFT code, by perturbation theory on a 3×3×3 mesh, with the cells as VASP had relaxed them. The ions' part of κ is VASP's, with Born charges from a finite field at one k-point. The spectrum is VASP's, of independent electrons on a 3×3×3 mesh, with the empty bands raised by HSE06's shift. Tauc's line is fitted where α is 30,000 to 200,000 per cm, and no gap is given where it ends well below the cells' lowest transitions. The index is at 633 nm, from our DFT code's ε∞, with that spectrum's dispersion.", "check_against_measurements": {"summary": "Against measurements on dense films and bulk glasses of oxides and oxynitrides, this method's mean error, and its root-mean-square error in a change, were: density 1% low and 5% (45 cases); Young's modulus 18% low and 21% (29 cases); index 1% high and 3% (34 cases); dielectric constant κ 3% low and 37% (76 cases); Tauc gap 13% low and 23% (31 cases, and 1 with no value). Over amorphous materials of all sorts, they were 1% high and 2% for 50 bond lengths, and 1% high and 13% for 53 coordination numbers. No formation energy or thermal conductivity was compared. Those cases had ε∞ from VASP's finite field at one k-point, so the index and κ with our DFT code's ε∞ haven't been compared with measurements.", "properties": {"density": {"bar": "met", "least_change_taken_as_resolved": "12%"}, "Young's modulus": {"bar": "missed, with an error in a change of 21% (23% among films), against a bar of 11% and 64% for predicting no change", "least_change_taken_as_resolved": "26%"}, "refractive index": {"bar": "missed, with an error in a change of 4.1% among films, against a bar of 3.5% and 19% for predicting no change", "least_change_taken_as_resolved": "7%"}, "dielectric constant κ": {"bar": "missed, with an error in a change of 37% (45% among films), against a bar of 15% and 90% for predicting no change", "least_change_taken_as_resolved": "57%"}, "mean bond length": {"bar": "missed, with an error in a change of 2.7% among films, against a bar of 2% and 22% for predicting no change", "least_change_taken_as_resolved": "4%"}, "mean coordination number": {"bar": "missed, with an error in a change of 13% (15% among films), against a bar of 10% and 69% for predicting no change", "least_change_taken_as_resolved": "17%"}}}, "atoms_in_the_cell": {"Al": 10, "Ga": 2, "O": 63, "Sn": 17, "Zn": 11}, "density_g_per_cm3": 5.539, "youngs_modulus_gpa": 110.482, "mean_coordination": 5.1, "mean_bond_length_angstrom": 1.978, "formation_energy_ev_per_atom": -2.063, "static_dielectric_constant": 12.537, "refractive_index": 1.982, "bulk_modulus_gpa": 100.97, "shear_modulus_gpa": 41.924, "electronic_dielectric_constant": 3.788, "hse06_gap_between_levels_at_gamma_ev": 2.926, "failures": [], "structure_from_the_learned_potential": {"cubic_cell_side_angstrom": 10.776, "positions_angstrom": {"Al": [[5.821, 8.962, 4.902], [2.223, 1.443, 1.388], [7.335, 3.599, 10.728], [5.212, 1.202, 1.661], [4.826, 7.052, 10.18], [4.337, 6.278, 4.521], [1.443, 7.852, 4.797], [9.702, 1.578, 0.784], [5.336, 1.395, 4.859], [1.548, 9.211, 7.979]], "Ga": [[8.579, 4.939, 2.892], [0.045, 10.497, 3.015]], "O": [[5.701, 7.168, 5.239], [3.116, 6.871, 9.746], [0.737, 0.418, 1.386], [9.43, 10.459, 6.651], [7.793, 1.931, 7.491], [7.543, 4.576, 4.435], [9.323, 9.407, 3.247], [5.274, 8.779, 10.347], [7.924, 6.756, 3.338], [7.161, 9.11, 6.255], [7.557, 8.026, 1.113], [5.618, 3.024, 5.661], [0.677, 5.912, 10.236], [1.553, 0.253, 7.491], [8.283, 2.139, 10.641], [8.385, 4.8, 9.835], [8.738, 6.958, 6.941], [6.527, 10.667, 4.371], [0.825, 3.603, 8.708], [6.876, 5.08, 7.039], [3.551, 1.892, 7.874], [9.894, 5.847, 1.823], [0.457, 0.87, 4.369], [0.091, 8.317, 0.997], [1.341, 8.826, 6.253], [0.335, 6.516, 4.655], [1.599, 3.535, 5.736], [9.506, 4.171, 6.622], [7.619, 10.452, 8.835], [4.129, 9.717, 5.095], [3.043, 7.392, 4.136], [6.496, 0.036, 1.333], [2.977, 4.19, 10.517], [9.288, 1.253, 2.479], [2.243, 3.083, 2.164], [5.036, 0.735, 10.01], [5.359, 8.603, 3.116], [1.308, 6.179, 7.357], [3.852, 5.29, 5.839], [5.763, 6.481, 8.852], [10.574, 9.001, 8.594], [10.184, 4.038, 3.638], [10.545, 1.03, 9.795], [2.583, 1.305, 10.401], [5.57, 1.934, 3.208], [3.751, 4.304, 8.134], [3.554, 1.513, 5.224], [3.473, 9.468, 8.147], [10.57, 3.194, 0.784], [9.009, 10.315, 0.488], [2.107, 5.793, 1.888], [5.63, 0.612, 6.679], [5.044, 6.107, 0.868], [8.071, 7.959, 9.345], [1.408, 9.194, 3.513], [6.083, 3.21, 9.467], [3.109, 8.619, 1.161], [3.602, 0.353, 1.951], [4.711, 5.077, 3.254], [1.791, 9.249, 9.881], [4.763, 2.806, 0.967], [7.357, 4.148, 1.68], [8.179, 1.905, 4.953]], "Sn": [[7.191, 9.555, 10.632], [7.635, 0.316, 6.068], [7.675, 3.488, 6.142], [8.741, 8.851, 7.67], [0.632, 4.408, 2.106], [2.069, 5.204, 8.898], [3.508, 3.333, 6.25], [3.663, 10.045, 10.201], [10.734, 9.884, 10.443], [0.362, 5.054, 6.009], [1.755, 7.274, 0.468], [7.724, 6.122, 8.542], [3.798, 4.566, 1.549], [9.241, 7.757, 2.144], [4.142, 2.728, 9.701], [3.58, 0.12, 6.729], [3.431, 9.203, 3.101]], "Zn": [[9.911, 2.208, 4.116], [1.327, 1.771, 8.744], [10.256, 4.287, 9.934], [7.557, 6.483, 5.352], [0.458, 10.648, 5.922], [6.219, 1.267, 8.525], [6.165, 7.111, 2.159], [7.788, 0.076, 2.801], [8.862, 1.319, 8.939], [6.163, 3.727, 3.311], [5.007, 5.66, 7.309]]}}, "structure_relaxed_by_dft": {"cubic_cell_side_angstrom": 10.759, "positions_angstrom": {"Al": [[5.814, 8.937, 4.902], [2.214, 1.454, 1.373], [7.316, 3.592, 10.72], [5.211, 1.198, 1.593], [4.81, 7.053, 10.153], [4.325, 6.266, 4.514], [1.446, 7.845, 4.79], [9.695, 1.571, 0.789], [5.318, 1.365, 4.818], [1.56, 9.197, 7.976]], "Ga": [[8.56, 4.931, 2.889], [0.043, 10.498, 3.015]], "O": [[5.682, 7.148, 5.253], [3.102, 6.876, 9.714], [0.739, 0.415, 1.37], [9.421, 10.417, 6.608], [7.78, 1.925, 7.483], [7.531, 4.565, 4.436], [9.309, 9.389, 3.263], [5.268, 8.772, 10.338], [7.904, 6.75, 3.34], [7.147, 9.079, 6.253], [7.562, 7.994, 1.099], [5.61, 2.996, 5.624], [0.657, 5.92, 10.199], [1.557, 0.253, 7.487], [8.275, 2.141, 10.635], [8.362, 4.792, 9.831], [8.734, 6.931, 6.92], [6.515, 10.641, 4.378], [0.812, 3.604, 8.683], [6.851, 5.048, 7.048], [3.567, 1.887, 7.859], [9.885, 5.836, 1.819], [0.487, 0.892, 4.37], [0.086, 8.303, 0.998], [1.365, 8.813, 6.25], [0.32, 6.523, 4.635], [1.61, 3.541, 5.684], [9.487, 4.154, 6.621], [7.61, 10.433, 8.816], [4.126, 9.71, 5.082], [3.035, 7.376, 4.128], [6.497, 0.018, 1.334], [2.953, 4.205, 10.5], [9.291, 1.244, 2.488], [2.24, 3.082, 2.17], [5.029, 0.752, 10.055], [5.352, 8.575, 3.12], [1.305, 6.163, 7.317], [3.847, 5.267, 5.823], [5.759, 6.508, 8.822], [10.563, 8.987, 8.579], [10.183, 4.05, 3.674], [10.529, 1.035, 9.787], [2.575, 1.33, 10.371], [5.557, 1.9, 3.167], [3.739, 4.3, 8.121], [3.539, 1.504, 5.21], [3.486, 9.47, 8.156], [10.558, 3.189, 0.798], [8.997, 10.304, 0.491], [2.098, 5.79, 1.883], [5.62, 0.597, 6.68], [5.029, 6.098, 0.851], [8.079, 7.935, 9.327], [1.412, 9.189, 3.511], [6.07, 3.203, 9.457], [3.113, 8.586, 1.167], [3.596, 0.339, 1.894], [4.694, 5.063, 3.253], [1.792, 9.254, 9.873], [4.742, 2.824, 0.959], [7.33, 4.142, 1.683], [8.17, 1.892, 4.944]], "Sn": [[7.19, 9.529, 10.614], [7.618, 0.313, 6.075], [7.657, 3.475, 6.136], [8.735, 8.824, 7.648], [0.632, 4.403, 2.119], [2.053, 5.207, 8.873], [3.509, 3.322, 6.237], [3.658, 10.036, 10.217], [10.718, 9.871, 10.429], [0.347, 5.039, 5.971], [1.744, 7.262, 0.465], [7.712, 6.105, 8.525], [3.786, 4.569, 1.542], [9.232, 7.743, 2.155], [4.121, 2.748, 9.679], [3.576, 0.118, 6.722], [3.43, 9.19, 3.095]], "Zn": [[9.904, 2.213, 4.128], [1.32, 1.774, 8.728], [10.231, 4.278, 9.928], [7.542, 6.47, 5.342], [0.464, 10.632, 5.911], [6.202, 1.261, 8.534], [6.164, 7.088, 2.149], [7.77, 0.084, 2.81], [8.85, 1.33, 8.929], [6.136, 3.703, 3.336], [4.991, 5.679, 7.29]]}}, "run_times": ["r²SCAN response to a field in our DFT code, 4 runs (98 to 103 atoms): 23 to 29 s each on one H100."]}